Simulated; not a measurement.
{"formula": "Ta5W4Au", "space_group": "P4/mmm", "property": "optical response and colour of a metal", "method": {"name": "r²SCAN", "program": "dft", "known_error": "In our tests on 21 metals, its reflectance near 633 nm missed the measured one by 4 percentage points in the median, but by 19 to 28 in copper, TiN and AuAl₂, and in an earlier test by 38 in VN."}, "notes": ["The spectrum is that of independent particles, without local fields or spin–orbit coupling. The free electrons' damping isn't calculated, but taken as 0.1 eV. The transitions between bands are smeared by 0.1 eV, and their lifetimes, which would smooth peaks and dips, are left out.", "A reflectance is a flat surface's at normal incidence, and the colour is that of its mirror reflection in daylight. They and ε are means over polarisations. The film is free-standing and has that mean ε, and the sunlight is AM1.5G. The sphere is far smaller than the wavelength, and a value for a range is a mean over photon energy.", "The lowest plasmon is taken as the first energy at which ε₁ rises through zero with an ε₂ under 2, or under 5 if that zero is sharp. The strongest peak of energy loss can lie far higher. Over 8 eV ε₁ often grazes zero, so the plasmon can be many eV wide, and another zero could have counted. Its energy hasn't been tested against measurement."], "values": {"unscreened_plasma_energy_of_free_electrons_eV": 4.43, "least_unscreened_plasma_energy_over_polarisations_eV": 3.51, "polarisation_of_plasmon_and_onset": "across c", "lowest_plasmon_eV": 23.31, "interband_onset_eV": null, "reflectance_percent": {"450 nm": 48, "550 nm": 53, "633 nm": 58, "650 nm": 59}, "permittivity_at_633_nm": {"ε1": -3.0, "ε2": 22}, "interband_ε2": {"0.5 eV": 85, "0.75 eV": 61, "1 eV": 48, "1.25 eV": 44, "1.5 eV": 26, "2 eV": 22, "3 eV": 18, "5 eV": 17}, "plasmonic_quality_−ε1/ε2_at_633_nm": 0.13, "colour_CIELAB": {"L*": 78, "a*": 2, "b*": 6, "C*": 6}, "sunlight_absorbed_by_an_opaque_piece_percent": 38, "daylight_through_a_10_nm_film_percent": 23, "width_of_hyperbolic_range_eV": 0.0, "absorption_of_a_small_sphere_in_water_um2_per_um3": {"400 to 700 nm": 13, "700 to 1350 nm": 4.2}, "mean_interband_ε2_from_800_to_2500_nm": 50}, "structure": {"cell": {"a": 3.259, "c": 16.043}, "sites": [["Ta", "1a", 0, 0, 0], ["Ta", "2g", 0, 0, 0.1996], ["Ta", "2g", 0, 0, 0.3932], ["W", "2h", 0.5, 0.5, 0.0993], ["W", "2h", 0.5, 0.5, 0.3006], ["Au", "1d", 0.5, 0.5, 0.5]], "relaxed_in": "r²SCAN", "starting_structure": "a calculated one from the Alexandria database"}, "ground_state": {"method": "r²SCAN", "program": "dft", "energy_above_hull_meV_per_atom": 61, "magnetic_order": "none"}, "notes_on_the_results": {"notes": ["The free electrons' plasma energy is 4.43 eV (4.8 across c and 3.5 along c). The plasmon is given for light polarised across c, where the crystal conducts best. That polarisation's ε₁ first rises through zero at 2.46 eV, but with an ε₂ of 18 that is too damped to count as a plasmon. The lowest zero that is sharp, or has little loss, is the plasmon at 23.31 eV.", "Up to 8 eV, the mean ε₂ of the transitions between bands has a local peak of 18 at 5.3 eV. For light polarised across c, the ε₂ of the transitions between bands is already over 1 at 0.3 eV, the lowest energy that is looked at, so no onset is given. A clear window, in which it stays under 1 just above the plasmon, is looked for only where the plasmon lies under 5 eV.", "At 633 nm, depending on the polarisation, it reflects 59% across c and 56% along c, a contrast of 3 points.", "The absorption of a small sphere of it in water has no strong, clear peak between 0.5 and 5 eV, but rises to 29 μm² per μm³ by 5 eV. The sphere's plasmon needs ε₁ near −3.5 and a small ε₂.", "From 2.31 eV to 2.45 eV, ε₁ is negative for one polarisation and positive for another, and that is the widest of several such stretches. But to count as hyperbolic it has to be larger in size than ε₂ in both, and no such range is 0.05 eV wide. Within that stretch it comes nearest at 2.35 eV, where ε is −0.61 + 19i across c and 0.58 + 16i along c."]}, "run_times": {"this_property": ["r²SCAN single point with independent-particle optics (10 atoms, 507 k-points, 168 bands, k·p interpolation between the k-points): 2.3 min on 4 vCPUs (Intel Xeon)."]}}